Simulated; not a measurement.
{"formula": "Na2NiRh2S6", "space_group": "C2/m", "property": "band gap", "method": {"name": "HSE06, without phonons or spin–orbit coupling, but for the values that name the coupling", "program": "dft", "known_error": "In our tests on eight compounds of Cr, Fe, Co or Ni without moments, HSE06's gap was always wider than the measured one, by 0.5 to 2.3 eV, about as much as it lay above plain r²SCAN's."}, "notes": ["In our tests on eight semiconductors of Ru or Ir, HSE06's gaps were 0.3 eV wider than measured on average, and r²SCAN's were the nearer in six.", "HSE06's band edges were sought on its k-mesh, at points where the ground state's bands lie at or near their edges, and where its own levels pointed to a narrower gap. So a place that symmetry doesn't fix is usually taken from those bands, and is only rough.", "Coordinates of k are in the reciprocal axes of the conventional cell."], "structure": {"cell": {"a": 6.077, "b": 10.516, "c": 6.757, "beta": 107.69}, "sites": [["Na", "4g", 0, 0.1676, 0], ["Ni", "2c", 0, 0, 0.5], ["Rh", "4h", 0, 0.3324, 0.5], ["S", "4i", 0.259, 0, 0.3144], ["S", "8j", 0.2242, 0.1617, 0.6847]], "relaxed_in": "r²SCAN", "starting_structure": "a calculated one from the Alexandria database"}, "values": {"band_gap_eV": 1.39, "gap_type": "indirect", "valence_top_at": "zone-boundary point k = (0, 1, 0)", "conduction_bottom_at": "near k = (0.23, 0.8, 0.24)", "least_direct_gap_eV": 1.56, "least_direct_gap_at": "zone-boundary point k = (0.5, 0.5, 0)", "band_gap_with_spin_orbit_eV": 1.38}, "ground_state": {"method": "r²SCAN", "program": "dft", "energy_above_hull_meV_per_atom": 28, "band_gap_eV": 0.72, "magnetic_order": "none"}, "notes_on_the_results": {"notes": ["The gap with spin–orbit coupling is HSE06's, less the 0.01 eV that the coupling takes from the gap in r²SCAN on this structure."]}, "run_times": {"this_property": ["HSE06 single point with band energies (11 atoms, 84 k-points, bands at 12 k-points): 39 s on 16 vCPUs (Intel Xeon).", "r²SCAN+SOC single point with band energies (11 atoms, 84 k-points, with a search for the band edges over many further k-points): 18 s on 16 vCPUs (Intel Xeon).", "Together these used 15 vCPU-minutes.", "Of these, the runs added for a study of the band edges with spin–orbit coupling (methods run: r²SCAN+SOC) used 4.8 vCPU-minutes.", "A calculation may also rest on runs that weren't added for it."]}}